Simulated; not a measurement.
{"formula": "CsBeVO4", "space_group": "Pnma", "property": "spin–orbit splittings at the band edges", "method": {"name": "r²SCAN with spin–orbit coupling", "program": "dft", "known_error": "In our tests on 11 semiconductors with no atom heavier than tellurium, r²SCAN's split-off energies were typically 5% under the measured ones (in Carrier and Wei, arXiv:cond-mat/0403409), while its gaps are usually too narrow, and its spin splittings have had only one test against measurement (Sakano et al., arXiv:1205.3005)."}, "notes": ["The bands, and so the gap, were made self-consistent with spin–orbit coupling, with no atom moved.", "The crystal has an inversion, which with time reversal keeps every level twofold, so no band's spins are split.", "The remaining notes are on the crystal's structure and ground state.", "In a chromate or an alkali metal's vanadate, the gap in r²SCAN can be too wide, as four were by 15 to 23% in our tests."], "values": {"r²SCAN_gap_without_the_coupling_eV": 3.66, "r²SCAN_gap_with_the_coupling_eV": 3.66, "valence_top_at": "Γ", "conduction_bottom_at": "Γ", "valence_spin_splitting_meV": 0, "valence_spin_splitting_coefficient_α_eV_Å": 0, "conduction_spin_splitting_meV": 0, "conduction_spin_splitting_coefficient_α_eV_Å": 0}, "structure": {"cell": {"a": 8.648, "b": 5.426, "c": 9.451}, "sites": [["Cs", "4c", 0.0119, 0.25, 0.2065], ["Be", "4c", 0.3095, 0.25, 0.9116], ["V", "4c", 0.1926, 0.25, 0.5766], ["O", "4c", 0.2629, 0.25, 0.7451], ["O", "4c", 0.4981, 0.25, 0.921], ["O", "8d", 0.2406, 0.0058, 0.989]], "relaxed_in": "r²SCAN", "starting_structure": "a guess, made by putting other elements into another crystal's structure, and relaxing or resizing it with learned potentials"}, "ground_state": {"method": "r²SCAN", "program": "dft", "energy_above_hull_meV_per_atom": 0, "magnetic_order": "none"}, "notes_on_the_results": {"notes": ["Without the coupling, neither edge is a threefold level that lies clear of the other bands, so no split-off energy is given.", "The remaining notes are on the crystal's structure and ground state.", "The crystal's relaxation began in space group Pna2_1 with 28 atoms in the primitive cell, and ended within 0.03 Å of the higher symmetry of space group Pnma."]}, "run_times": {"this_property": ["r²SCAN+SOC single point with band energies (28 atoms, 24 k-points, with a search for the band edges over many further k-points): 29 s on 16 vCPUs (Intel Xeon)."]}}